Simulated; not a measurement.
{"formula": "LuRu3O9", "space_group": "P2_1/m", "property": "electric field gradients and quadrupole couplings", "method": {"name": "r²SCAN", "program": "dft", "known_error": "In our tests on 74 crystals, none a known magnet or with a U, 83 quadrupole couplings lay typically 10% from the measured ones, but small ones can be far off, and in four salts with nearly degenerate d orbitals Fe's Mössbauer splittings were mostly 1.6 to 3 times too large."}, "notes": ["The gradients are for atoms at rest. Vzz is the tensor's principal value of largest size. A coupling is the size of eQVzz/h, for the isotope's tabulated quadrupole moment Q (Stone, IAEA, INDC(NDS)-0833, 2021). A site's number counts its element's sites in the structure's order.", "Spin–orbit coupling is left out, which can move the gradients at and beside Lu. In our tests it moved some heavy elements' by next to nothing, and Bi's in Bi₂Se₃ by over half.", "The gradients are those of the magnetic state, whose order, uneven filling of the orbitals or slight distortion can give a site a gradient or an asymmetry that the structure's symmetry forbids. Where it makes a site's atoms differ, the largest is given. An NQR line leaves out the hyperfine field of that order, which would split it.", "The remaining notes are on the crystal's structure and ground state.", "r²SCAN can choose the wrong magnetic order, or give one to a crystal that really has none."], "caution": "Some of these results are doubtful; see the notes after them.", "structure": {"cell": {"a": 5.101, "b": 7.23, "c": 7.981, "beta": 94.18}, "sites": [["Lu", "2e", 0.0343, 0.25, 0.4319], ["Ru", "2a", 0, 0, 0], ["Ru", "4f", 0.4633, 0.0045, 0.6939], ["O", "2e", 0.11, 0.25, 0.9848], ["O", "2e", 0.3237, 0.25, 0.6601], ["O", "2e", 0.4065, 0.25, 0.305], ["O", "4f", 0.1467, 0.5676, 0.7864], ["O", "4f", 0.2552, 0.5437, 0.4694], ["O", "4f", 0.3222, 0.5603, 0.1203]], "relaxed_in": "r²SCAN", "starting_structure": "a guess, made by putting other elements into another crystal's structure, and relaxing or resizing it with learned potentials"}, "values": {"sites": {"Lu": {"Vzz_1e21_V_per_m2": -5.39, "asymmetry": 0.78, "isotope": "175Lu", "quadrupole_coupling_size_MHz": 455, "highest_NQR_line_MHz": 91.1}, "Ru1": {"Vzz_1e21_V_per_m2": -6.62, "asymmetry": 0.95, "isotope": "101Ru", "quadrupole_coupling_size_MHz": 73.7, "highest_NQR_line_MHz": 19.7}, "Ru2": {"Vzz_1e21_V_per_m2": -3.0, "asymmetry": 0.9, "isotope": "101Ru", "quadrupole_coupling_size_MHz": 33.4, "highest_NQR_line_MHz": 8.98}, "O1": {"Vzz_1e21_V_per_m2": 7.1, "asymmetry": 0.88, "Vzz_axis": "along b", "isotope": "17O", "quadrupole_coupling_size_MHz": 4.39, "highest_NQR_line_MHz": 1.19}, "O2": {"Vzz_1e21_V_per_m2": 7.65, "asymmetry": 0.22, "Vzz_axis": "along b", "isotope": "17O", "quadrupole_coupling_size_MHz": 4.74, "highest_NQR_line_MHz": 1.41}, "O3": {"Vzz_1e21_V_per_m2": 8.48, "asymmetry": 0.43, "Vzz_axis": "along b", "isotope": "17O", "quadrupole_coupling_size_MHz": 5.25, "highest_NQR_line_MHz": 1.52}, "O4": {"Vzz_1e21_V_per_m2": 8.29, "asymmetry": 0.4, "Vzz_axis": "at 24° to its shortest bond (to Ru)", "isotope": "17O", "quadrupole_coupling_size_MHz": 5.13, "highest_NQR_line_MHz": 1.5}, "O5": {"Vzz_1e21_V_per_m2": -6.01, "asymmetry": 0.58, "Vzz_axis": "at 89° to its shortest bond (to Ru)", "isotope": "17O", "quadrupole_coupling_size_MHz": 3.72, "highest_NQR_line_MHz": 1.05}, "O6": {"Vzz_1e21_V_per_m2": 5.72, "asymmetry": 0.9, "Vzz_axis": "at 13° to its shortest bond (to Ru)", "isotope": "17O", "quadrupole_coupling_size_MHz": 3.54, "highest_NQR_line_MHz": 0.951}}}, "ground_state": {"method": "r²SCAN", "program": "dft", "energy_above_hull_meV_per_atom": 0, "magnetic_order": "antiferromagnetic"}, "notes_on_the_results": {"notes": ["By Löwdin's projections, O2's p orbital along the axis of Vzz holds 1.50 electrons, and the two across it 1.68 each on average; O3's p orbital along the axis of Vzz holds 1.51 electrons, and the two across it 1.70 each on average; O4's p orbital along the axis of Vzz holds 1.49 electrons, and the two across it 1.67 each on average. These counts move charge from anions to cations, so they compare only between sites with like neighbours, and to about 0.03 electron. In our tests an imbalance of under 0.2 electron followed the gradient poorly.", "Where the asymmetry is near 1, Vzz's sign and axis say little.", "The remaining notes are on the crystal's structure and ground state.", "Without a U, the gap in r²SCAN of a compound with moments on an open d shell can be several times too narrow.", "The ground state leaves out spin–orbit coupling, which is strong on Ru, and can change or remove the moments, and with them the order and any gap."]}, "run_times": {"this_property": ["r²SCAN single point with electric field gradients (52 atoms, 72 k-points, spin-polarised): 56 s on 16 vCPUs (AMD EPYC).", "r²SCAN single point (52 atoms, 72 k-points, spin-polarised): 86 s on 16 vCPUs (AMD EPYC).", "Together these used 38 vCPU-minutes."]}}